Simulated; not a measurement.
{"formula": "Ce2ReAl3", "space_group": "P6_3/mmc", "property": "orbital make-up of the electronic states", "method": {"name": "r²SCAN, with Löwdin's projections of the states", "program": "our DFT code", "known_error": "In our tests on 61 crystals, our DFT code and VASP agreed within 0.05 eV on a centre and 1 point on a share nine times in ten, but another choice of orbitals often changes a share by 10 to 60% of itself, and typically moves a centre by 0.1 eV, or by 0.3 for an early metal's d and 0.7 for a metal's p."}, "notes": ["Our DFT code projects the states on free atoms' orbitals, made orthogonal by Löwdin's method, and our own script averages over energy, so counts and shares are approximate.", "A shell's centre is the mean energy of the middle 80% of its filled states, over all its element's atoms, and its marks are the means around their 10% and 90% points. Its count includes its share of the bonds, so a formally empty shell has one too.", "Energies are from the Fermi level, and states are counted down to −12 eV, or −17 for Ce 5d and Al 3p. A shell may have gaps between its marks, so its centre is a mean and needn't be a level. Weight in a distant band can pull a mark far out, and the centre too.", "Densities of states are of both spins, and are converged to about 5%, except beside narrow peaks and in dips. Those at the Fermi level are averaged over about 0.1 eV, so beside a steep edge they take in its tail.", "The rest of the states lies in shells that aren't named, such as most elements' outer s, or in no orbital, as between the atoms. Most metals' empty p shells aren't projected on, so their neighbours' counts and shares take in part of that weight.", "The d shell of Ce is wide enough to take in part of the neighbours' states, so its weight in the filled states and at the Fermi level can be too high.", "These states are calculated without spin–orbit coupling, which would split Ce 4f and Re 5d.", "The remaining notes are on the crystal's structure and ground state.", "r²SCAN leaves the 4f electron of trivalent Ce at the Fermi level, which can make an insulator a metal. A partly filled 4f shell has several states in r²SCAN, and a calculation can end in one that is up to 0.1 eV per atom above the lowest.", "r²SCAN can give a metal moments that are too large, or that the real one lacks, and can choose the wrong order."], "caution": "The crystal's structure or ground state is in some doubt; see the notes after the results.", "structure": {"cell": {"a": 5.527, "c": 9.052}, "sites": [["Ce", "4f", "1/3", "2/3", 0.0484], ["Re", "2a", 0, 0, 0], ["Al", "6h", 0.8392, 0.6784, 0.25]], "relaxed_in": "r²SCAN", "starting_structure": "a calculated one from the Alexandria database"}, "values": {"filled_shells": {"Ce 5d": {"electrons_per_atom": 2.4, "centre_eV": -2.25, "lower_mark_eV": -5.4, "upper_mark_eV": -0.5}, "Ce 4f": {"electrons_per_atom": 1.1, "centre_eV": -0.53, "lower_mark_eV": -1.9, "upper_mark_eV": -0.1}, "Re 5d": {"electrons_per_atom": 6.1, "centre_eV": -1.75, "lower_mark_eV": -3.7, "upper_mark_eV": -0.6}, "Al 3p": {"electrons_per_atom": 2.1, "centre_eV": -2.77, "lower_mark_eV": -6.4, "upper_mark_eV": -0.7}}, "states_at_the_fermi_level_per_eV_per_atom": 0.72, "mean_states_per_eV_per_atom_in_ranges_from_the_fermi_level": {"−1.5 to 0 eV": 0.91, "−0.3 to 0 eV": 0.89, "0 to 0.3 eV": 1.05, "0 to 1.5 eV": 2.86}, "shares_at_the_fermi_level_percent": {"Ce 4f": 59, "Ce 5d": 18, "Re 5d": 9, "Al 3p": 8, "the rest": 7}, "states_at_the_fermi_level_per_eV_per_atom_of_its_element": {"Ce 5d": 0.38, "Ce 4f": 1.26, "Re 5d": 0.38, "Al 3p": 0.12}}, "ground_state": {"method": "r²SCAN", "program": "our DFT code", "energy_above_hull_meV_per_atom": 0, "magnetic_order": "antiferromagnetic", "kind_of_order_is_decided_in_this_method": false}, "notes_on_the_results": {"notes": ["Within 1.5 eV of the Fermi level the density of states, per eV and atom and averaged over about 0.1 eV, is highest (4.23) at +1.05 eV. Within 1.5 eV of the Fermi level it is lowest (0.68) at −0.80 eV.", "The remaining notes are on the crystal's structure and ground state.", "The magnetic order is undecided, since the lowest states are too close to rank with confidence.", "In its magnetic order, a distortion strains the crystal by up to 0.7% and shifts atoms by up to 0.06 Å, which is averaged out in the structure that is given."]}, "run_times": {"this_property": ["Our DFT code, r²SCAN single point with density of states (24 atoms, 112 k-points, 672-point k-mesh for the density of states, spin-polarised): 5.4 min on 16 vCPUs (Intel Xeon)."]}}